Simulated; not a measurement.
{"material": "amorphous Al₀.₆Pr₀.₄O₁.₅ on 4H-SiC", "family": "amorphous insulators on GaN and silicon carbide", "design": {"channel": "4H-SiC", "host": "Al", "guest": "Pr", "share": 0.4, "nitrogen": 0}, "what": "one cell of amorphous Al₀.₆Pr₀.₄O₁.₅", "formula": "Al25Pr17O63", "method": "Quenched from the melt with the learned potential PET-MAD, which also gave the vibrations, and relaxed with its cell in r²SCAN (our DFT code). The gap with vibrations is from one snapshot, so its difference from the gap at rest is noisy. A gap is at Γ. It passes over one filled level for every 20 anions, and up to as many empty ones that are spread over fewer than ten atoms. The optical permittivity is from r²SCAN in VASP.", "check_against_measurements": {"summary": "Barriers for holes were compared with 18 photoemission values from three groups, mostly of simple oxides on GaN. A change of insulator within one group's values was 0.63 eV off, against 1.03 eV for predicting no change, but among the metal oxides alone it was hardly better than predicting no change. Barriers for electrons failed the same check (1.6 eV off, no better than no change), and oxynitrides, the interface's own dipole and the other properties are unchecked.", "properties": {"barrier for holes": {"bar": "missed, with an error in a change of 0.63 eV, where 0.5 was allowed and predicting no change gives 1.03", "least_change_taken_as_resolved": "0.65 eV"}}, "failed": {"barrier for electrons": "an error in a change of 1.63 eV, against a bar of 0.50 and 1.60 for predicting no change"}}, "known_limit": "Against 12 measured cases on GaN and SiC, ten of this method's conduction edges were within about 0.8 eV, as often high as low. MgO's was about 3 eV too low, and that of an oxide of Al and Ti 1.5 eV too high. So a change in the barrier for electrons between insulators was no better than predicting none. Where our DFT code holds a lanthanide's 4f shell in the core, it uses pslibrary's PAW files with an added f projector. That projector was set by agreement with VASP, so a repeat in VASP isn't wholly independent.", "caveats": ["The learned potential treated Pr as La. DFT has Pr with its 4f shell in the core, so the edges leave out any 4f levels.", "By our own rule, a cell is partly crystallised if its cations' strongest Bragg peak is over half a perfect crystal's. Glassy ones have 0.15 to 0.4 of it, and some lie between.", "The hybrid's gaps of these glasses can miss those of real films by about 2 eV either way. Silica's is 9.9 eV against a measured 8.9 (Afanas'ev and Stesmans, 2000), and MgO's barriers on GaN are 2.3 eV for holes and 0.1 for electrons, against a measured 1.2 and 2.8 (Supardan and colleagues, 2019)."], "quench_ps": 14.1, "partly_crystallised": false, "density_g_cm3": 4.484, "optical_permittivity_zz": 3.207, "gap_ev": {"r2scan": 3.892, "hse06": 4.904, "dielectric_dependent_pbe0": 6.195, "dielectric_dependent_pbe0_with_vibrations": 6.045}, "cations": {"Al": {"anions_around": 4.12, "median_bond_angstrom": 1.769}, "Pr": {"anions_around": 6.765, "median_bond_angstrom": 2.466}}, "largest_force_left_ev_angstrom": 0.019, "structure_from_learned_potential": {"lattice_angstrom": [[11.605, 0.0, 0.0], [0.0, 11.605, 0.0], [0.0, 0.0, 11.605]], "sites_fractional": [["Al", 0.2188, 0.5078, 0.8171], ["O", 0.2253, 0.1155, 0.8352], ["Al", 0.4921, 0.8305, 0.6702], ["Pr", 0.3099, 0.8454, 0.1881], ["Al", 0.0901, 0.7458, 0.8337], ["Pr", 0.9963, 0.4481, 0.3808], ["O", 0.8179, 0.3499, 0.3478], ["Al", 0.4538, 0.9031, 0.4184], ["Pr", 0.3315, 0.9342, 0.871], ["O", 0.7169, 0.9333, 0.4857], ["Pr", 0.6779, 0.0106, 0.3108], ["O", 0.3647, 0.3011, 0.9385], ["O", 0.3676, 0.3336, 0.6007], ["O", 0.243, 0.4648, 0.0715], ["O", 0.9924, 0.5948, 0.6828], ["O", 0.3999, 0.7444, 0.0074], ["O", 0.8733, 0.5064, 0.5162], ["Al", 0.4344, 0.6715, 0.8789], ["O", 0.0298, 0.9691, 0.7339], ["O", 0.1584, 0.8401, 0.9356], ["Pr", 0.6536, 0.3569, 0.2248], ["Al", 0.9084, 0.5133, 0.7843], ["O", 0.6469, 0.8233, 0.6855], ["Al", 0.7333, 0.8094, 0.5592], ["Al", 0.0206, 0.8759, 0.9939], ["O", 0.7751, 0.9305, 0.0333], ["Pr", 0.5341, 0.5901, 0.4579], ["O", 0.0689, 0.3917, 0.199], ["O", 0.7218, 0.6681, 0.5183], ["O", 0.909, 0.3774, 0.7193], ["O", 0.3276, 0.522, 0.443], ["O", 0.9517, 0.7894, 0.8814], ["Pr", 0.749, 0.8215, 0.8632], ["O", 0.3093, 0.2776, 0.2451], ["Al", 0.0288, 0.3027, 0.7565], ["O", 0.2262, 0.5334, 0.6664], ["Pr", 0.0514, 0.5706, 0.0856], ["Al", 0.2049, 0.3456, 0.1583], ["Al", 0.3756, 0.4428, 0.0057], ["O", 0.5014, 0.0438, 0.4587], ["O", 0.0814, 0.2007, 0.6528], ["O", 0.7887, 0.604, 0.7425], ["Al", 0.088, 0.0967, 0.7689], ["Al", 0.7728, 0.417, 0.9767], ["O", 0.1256, 0.7689, 0.6857], ["Al", 0.0213, 0.8704, 0.6249], ["O", 0.3969, 0.7549, 0.7619], ["O", 0.749, 0.2755, 0.0247], ["Al", 0.2592, 0.6294, 0.3577], ["O", 0.7617, 0.4874, 0.1094], ["O", 0.3568, 0.9975, 0.0585], ["O", 0.6708, 0.4338, 0.864], ["O", 0.9076, 0.4855, 0.9318], ["Pr", 0.0458, 0.1211, 0.1914], ["Al", 0.1161, 0.2179, 0.5054], ["O", 0.1311, 0.9597, 0.2703], ["O", 0.6107, 0.2446, 0.6614], ["O", 0.549, 0.1794, 0.2459], ["Pr", 0.6459, 0.0542, 0.6343], ["Pr", 0.8319, 0.1131, 0.9519], ["Pr", 0.7298, 0.3619, 0.5465], ["O", 0.4672, 0.9706, 0.7245], ["O", 0.1825, 0.2274, 0.0603], ["O", 0.2199, 0.1207, 0.4563], ["Al", 0.6487, 0.5579, 0.7827], ["Al", 0.8569, 0.2045, 0.3702], ["O", 0.004, 0.2127, 0.4034], ["O", 0.0731, 0.9133, 0.4916], ["O", 0.7528, 0.0109, 0.8045], ["O", 0.6507, 0.5725, 0.2881], ["O", 0.0043, 0.0194, 0.0291], ["Al", 0.1226, 0.6337, 0.6135], ["O", 0.5855, 0.6581, 0.8781], ["Al", 0.8527, 0.6297, 0.598], ["Al", 0.2708, 0.4364, 0.5522], ["O", 0.1679, 0.675, 0.2405], ["Al", 0.7785, 0.5986, 0.2081], ["O", 0.483, 0.7953, 0.5231], ["Al", 0.8272, 0.8347, 0.136], ["O", 0.8348, 0.8742, 0.2789], ["O", 0.494, 0.4586, 0.0925], ["O", 0.5079, 0.8848, 0.2743], ["Pr", 0.5349, 0.6567, 0.1405], ["O", 0.9204, 0.6042, 0.2574], ["O", 0.5687, 0.3788, 0.4191], ["Pr", 0.4151, 0.1727, 0.1084], ["O", 0.3933, 0.6728, 0.2915], ["O", 0.756, 0.1665, 0.4741], ["O", 0.1588, 0.3651, 0.8266], ["O", 0.9763, 0.7906, 0.112], ["Pr", 0.4887, 0.3454, 0.7564], ["O", 0.1498, 0.3655, 0.4997], ["O", 0.3051, 0.8928, 0.3953], ["Al", 0.1859, 0.98, 0.4154], ["O", 0.7361, 0.7164, 0.1203], ["O", 0.8891, 0.7887, 0.5972], ["Al", 0.2168, 0.2464, 0.9144], ["O", 0.5706, 0.5093, 0.6622], ["O", 0.1294, 0.6076, 0.8816], ["O", 0.0066, 0.1925, 0.8575], ["Pr", 0.0062, 0.7871, 0.3308], ["O", 0.8504, 0.1289, 0.2401], ["O", 0.1319, 0.6425, 0.4633], ["Pr", 0.4252, 0.2279, 0.4246], ["O", 0.3647, 0.5276, 0.8735]]}, "structure_after_r2scan": {"lattice_angstrom": [[11.413, -0.103, 0.003], [-0.103, 12.116, -0.279], [0.003, -0.279, 10.927]], "sites_fractional": [["Al", 0.2084, 0.505, 0.8214], ["O", 0.2217, 0.1353, 0.8482], ["Al", 0.4861, 0.8235, 0.6721], ["Pr", 0.3025, 0.8395, 0.1696], ["Al", 0.0883, 0.7347, 0.8583], ["Pr", 0.9791, 0.4494, 0.421], ["O", 0.8208, 0.3471, 0.3409], ["Al", 0.4602, 0.8912, 0.4087], ["Pr", 0.2883, 0.9463, 0.8458], ["O", 0.7178, 0.9526, 0.5035], ["Pr", 0.6804, 0.0106, 0.307], ["O", 0.3714, 0.3133, 0.944], ["O", 0.3635, 0.342, 0.5984], ["O", 0.2535, 0.4634, 0.0987], ["O", 0.9836, 0.5858, 0.6249], ["O", 0.3931, 0.7225, 0.0248], ["O", 0.7975, 0.506, 0.5615], ["Al", 0.4287, 0.6695, 0.8807], ["O", 0.0765, 0.9711, 0.7553], ["O", 0.1639, 0.8275, 0.9642], ["Pr", 0.652, 0.3632, 0.2053], ["Al", 0.8833, 0.488, 0.707], ["O", 0.6426, 0.8251, 0.6915], ["Al", 0.736, 0.8274, 0.557], ["Al", 0.0236, 0.881, 0.0081], ["O", 0.7605, 0.9272, 0.0653], ["Pr", 0.5426, 0.5824, 0.4546], ["O", 0.0818, 0.4095, 0.2394], ["O", 0.7262, 0.6941, 0.4968], ["O", 0.9264, 0.3578, 0.6347], ["O", 0.3275, 0.5201, 0.4322], ["O", 0.9538, 0.8015, 0.8836], ["Pr", 0.749, 0.8228, 0.8739], ["O", 0.3155, 0.2695, 0.2609], ["Al", 0.0039, 0.3104, 0.7637], ["O", 0.2173, 0.5329, 0.6649], ["Pr", 0.0608, 0.5573, 0.1114], ["Al", 0.2126, 0.352, 0.1898], ["Al", 0.3824, 0.4533, 0.0176], ["O", 0.5042, 0.0324, 0.448], ["O", 0.0795, 0.2011, 0.6592], ["O", 0.796, 0.6238, 0.7549], ["Al", 0.0803, 0.1116, 0.7808], ["Al", 0.792, 0.4073, 0.9477], ["O", 0.1222, 0.7599, 0.7037], ["Al", 0.0302, 0.8697, 0.6474], ["O", 0.3881, 0.7544, 0.7669], ["O", 0.7383, 0.2846, 0.0079], ["Al", 0.268, 0.631, 0.352], ["O", 0.8269, 0.4889, 0.0831], ["O", 0.3419, 0.9963, 0.0461], ["O", 0.6852, 0.4398, 0.8346], ["O", 0.9188, 0.4246, 0.8503], ["Pr", 0.0697, 0.1161, 0.1985], ["Al", 0.1167, 0.2185, 0.5062], ["O", 0.1302, 0.9538, 0.2703], ["O", 0.572, 0.2311, 0.6448], ["O", 0.5564, 0.1798, 0.226], ["Pr", 0.6236, 0.0484, 0.6541], ["Pr", 0.8256, 0.11, 0.9843], ["Pr", 0.7137, 0.3318, 0.5401], ["O", 0.4499, 0.9612, 0.7186], ["O", 0.1784, 0.2445, 0.0731], ["O", 0.2215, 0.12, 0.4541], ["Al", 0.6525, 0.5711, 0.7824], ["Al", 0.8592, 0.2069, 0.3481], ["O", 0.0049, 0.204, 0.3947], ["O", 0.0866, 0.91, 0.5083], ["O", 0.7415, 0.0093, 0.8239], ["O", 0.6658, 0.5575, 0.2746], ["O", 0.0106, 0.0211, 0.0233], ["Al", 0.128, 0.6377, 0.6104], ["O", 0.5847, 0.6629, 0.89], ["Al", 0.8361, 0.6497, 0.5955], ["Al", 0.2698, 0.4372, 0.5427], ["O", 0.1766, 0.6809, 0.2296], ["Al", 0.7967, 0.5905, 0.1998], ["O", 0.4858, 0.7894, 0.5158], ["Al", 0.8261, 0.8308, 0.1553], ["O", 0.8312, 0.8679, 0.3081], ["O", 0.5146, 0.4732, 0.0868], ["O", 0.5225, 0.8691, 0.2585], ["Pr", 0.5488, 0.6761, 0.1476], ["O", 0.9284, 0.6036, 0.2839], ["O", 0.565, 0.3765, 0.4103], ["Pr", 0.4051, 0.1683, 0.0976], ["O", 0.4061, 0.6733, 0.298], ["O", 0.7493, 0.162, 0.4446], ["O", 0.152, 0.3683, 0.8342], ["O", 0.9762, 0.7997, 0.1266], ["Pr", 0.4864, 0.3652, 0.7586], ["O", 0.1486, 0.3604, 0.4925], ["O", 0.3094, 0.8926, 0.388], ["Al", 0.1932, 0.9785, 0.4211], ["O", 0.7547, 0.7057, 0.1163], ["O", 0.8899, 0.801, 0.6111], ["Al", 0.2196, 0.2661, 0.9213], ["O", 0.552, 0.53, 0.6666], ["O", 0.1162, 0.6002, 0.8944], ["O", 0.9765, 0.1967, 0.8596], ["Pr", 0.0151, 0.7884, 0.342], ["O", 0.8593, 0.1304, 0.2093], ["O", 0.1463, 0.6562, 0.4575], ["Pr", 0.4352, 0.2166, 0.4327], ["O", 0.358, 0.5275, 0.877]]}, "run_times": ["r²SCAN and HSE06 on the channel's crystal in our DFT code (8 atoms): 8 s on 16 vCPUs (Intel Xeon).", "melt, quench and vibrations of the glass with PET-MAD, 6 runs (105 atoms): 2,130 to 2,552 s each on 4 vCPUs (AMD EPYC).", "r²SCAN relaxation of the glass in our DFT code, 6 runs (105 atoms): 150 to 435 s each on 16 vCPUs (AMD EPYC, Intel Xeon).", "levels of the glass in our DFT code, once with HSE06 and twice with dielectric-dependent PBE0, 6 runs (105 atoms): 235 to 330 s each on 16 vCPUs (AMD EPYC).", "melt and quench of the insulator on the channel with PET-MAD, 10 runs (280 atoms): 670 to 3,869 s each on 16 vCPUs (AMD EPYC, Intel Xeon).", "r²SCAN relaxation of the stack in our DFT code, 10 runs (376 atoms): 255 to 521 s each on 16 vCPUs (AMD EPYC, Intel Xeon)."]}